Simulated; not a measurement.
{"material": "amorphous Sn₄₄Ga₂₉Si₂₇ oxide", "family": "amorphous oxide semiconductors", "design": {"base": "Sn", "second": "Ga", "second_percent": 29, "third": "Si", "third_percent": 27, "fourth": null, "fourth_percent": 0}, "nominal_atomic_percent": {"Ga": 10.16, "O": 64.97, "Si": 9.46, "Sn": 15.41}, "method": "One cell of this glass, which learned potentials quenched from the melt and DFT then relaxed. One cell's values scatter about the glass's. Springs kept the hot anions from pairing. So fast a quench leaves more disorder than a real glass has, and the composition may really crystallise or unmix. VASP then calculated the cells in r²SCAN+rVV10 at one k-point, without spin. A cell counts as relaxed if no force is over 0.15 eV/Å. A learned potential proposes how the ions follow a strain or a field, and directions in which it slides are pinned. That can leave one cell's modulus a fifth too high. The moduli are Voigt's averages, an upper bound. Neighbours are counted within 1.32 times the cation's usual distance to its three nearest anions, and their means are over the cations. The mean bond length averages each kind of bond's median. The formation energy is from the elements' crystals and molecules, whose runs had their own cutoff and k-meshes, with no correction. The electrons' responses are plain r²SCAN's. The spectrum is of independent electrons on a finer mesh, with the empty bands raised by HSE06's shift. Tauc's line is fitted where α is 30,000 to 200,000 per cm, and no gap is given where it ends well below the cells' lowest transitions. The index is at 633 nm, from ε∞ in a finite field, with that spectrum's dispersion.", "check_against_measurements": {"summary": "Against measurements on dense films and bulk glasses of oxides and oxynitrides, this method's mean error, and its root-mean-square error in a change, were: density 1% low and 5% (45 cases); Young's modulus 18% low and 21% (29 cases); index 1% high and 3% (34 cases); dielectric constant κ 3% low and 37% (76 cases); Tauc gap 13% low and 23% (31 cases, and 1 with no value). Over amorphous materials of all sorts, they were 1% high and 2% for 50 bond lengths, and 1% high and 13% for 53 coordination numbers. No formation energy or thermal conductivity was compared.", "properties": {"density": {"bar": "met", "least_change_taken_as_resolved": "12%"}, "Young's modulus": {"bar": "missed, with an error in a change of 21% (23% among films), against a bar of 11% and 64% for predicting no change", "least_change_taken_as_resolved": "26%"}, "refractive index": {"bar": "missed, with an error in a change of 4.1% among films, against a bar of 3.5% and 19% for predicting no change", "least_change_taken_as_resolved": "7%"}, "dielectric constant κ": {"bar": "missed, with an error in a change of 37% (45% among films), against a bar of 15% and 90% for predicting no change", "least_change_taken_as_resolved": "57%"}, "mean bond length": {"bar": "missed, with an error in a change of 2.7% among films, against a bar of 2% and 22% for predicting no change", "least_change_taken_as_resolved": "4%"}, "mean coordination number": {"bar": "missed, with an error in a change of 13% (15% among films), against a bar of 10% and 69% for predicting no change", "least_change_taken_as_resolved": "17%"}}}, "atoms_in_the_cell": {"Ga": 10, "O": 63, "Si": 9, "Sn": 15}, "density_g_per_cm3": 4.888, "youngs_modulus_gpa": 92.788, "mean_coordination": 4.853, "mean_bond_length_angstrom": 1.916, "formation_energy_ev_per_atom": -2.1, "static_dielectric_constant": 9.646, "refractive_index": 1.823, "tauc_gap_ev": 3.244, "bulk_modulus_gpa": 80.196, "shear_modulus_gpa": 35.492, "electronic_dielectric_constant": 3.226, "hse06_gap_between_levels_at_gamma_ev": 3.176, "failures": [], "structure_from_the_learned_potential": {"cubic_cell_side_angstrom": 10.87, "positions_angstrom": {"Ga": [[5.291, 9.399, 9.368], [6.316, 8.912, 6.302], [7.568, 3.599, 3.378], [0.983, 10.117, 3.263], [7.569, 5.612, 0.921], [4.239, 9.327, 4.125], [8.199, 4.235, 6.505], [4.594, 4.406, 2.309], [5.037, 4.79, 10.116], [8.726, 9.011, 9.782]], "O": [[8.22, 7.981, 4.366], [10.595, 2.238, 9.119], [4.361, 0.321, 3.758], [3.138, 4.777, 3.705], [4.64, 1.199, 1.252], [5.137, 0.445, 9.455], [9.462, 9.533, 8.253], [2.301, 10.098, 4.839], [4.701, 9.799, 5.888], [6.214, 5.961, 9.424], [4.696, 1.538, 7.219], [3.8, 8.904, 8.473], [2.49, 0.296, 7.853], [6.961, 9.437, 10.232], [6.997, 3.747, 5.145], [3.292, 5.536, 9.489], [9.862, 0.738, 6.642], [1.628, 1.73, 5.747], [4.954, 3.142, 9.322], [1.319, 8.882, 7.452], [0.239, 8.748, 4.307], [5.776, 7.357, 5.341], [5.378, 5.592, 3.542], [1.004, 4.789, 10.611], [3.358, 4.377, 0.877], [7.009, 3.116, 7.585], [4.405, 4.795, 6.633], [0.828, 8.952, 1.67], [6.926, 0.216, 1.951], [5.592, 8.692, 3.029], [5.995, 2.861, 2.602], [7.132, 7.38, 1.485], [0.101, 7.397, 10.571], [10.487, 2.45, 1.243], [8.759, 2.312, 3.177], [2.875, 6.732, 6.572], [2.443, 1.654, 10.647], [2.577, 6.92, 0.793], [7.599, 10.19, 6.374], [4.615, 9.027, 0.302], [0.33, 5.62, 7.934], [0.247, 3.339, 3.672], [2.204, 3.116, 8.212], [1.788, 9.713, 9.954], [3.144, 7.774, 4.194], [8.551, 7.163, 9.247], [8.862, 4.874, 10.733], [2.694, 10.374, 2.087], [6.947, 2.233, 0.21], [7.723, 5.849, 7.199], [3.981, 2.535, 5.016], [0.398, 6.664, 5.604], [1.409, 4.408, 5.982], [5.822, 4.927, 0.897], [6.408, 8.14, 8.005], [10.85, 0.691, 3.193], [9.986, 3.698, 6.831], [10.111, 6.911, 2.184], [2.609, 2.096, 2.719], [8.046, 0.691, 8.632], [7.903, 5.299, 2.776], [9.231, 9.048, 0.672], [9.457, 5.297, 5.216]], "Si": [[8.736, 10.719, 7.413], [2.478, 5.491, 0.101], [3.575, 0.87, 2.421], [10.448, 8.065, 1.094], [10.331, 2.167, 2.839], [7.169, 6.725, 8.405], [10.791, 5.138, 6.253], [6.213, 1.6, 1.5], [2.348, 9.592, 8.446]], "Sn": [[2.622, 8.909, 0.651], [0.806, 2.685, 10.658], [0.323, 2.046, 7.256], [6.443, 9.284, 1.292], [4.091, 6.144, 5.02], [6.633, 1.855, 9.178], [5.439, 3.129, 6.268], [10.157, 5.87, 9.676], [9.915, 7.076, 4.146], [1.698, 8.241, 5.653], [6.767, 7.013, 3.501], [3.457, 0.648, 5.813], [3.536, 1.687, 9.012], [2.082, 3.192, 4.33], [2.554, 5.031, 7.63]]}}, "structure_relaxed_by_dft": {"cubic_cell_side_angstrom": 10.829, "positions_angstrom": {"Ga": [[5.279, 9.338, 9.309], [6.284, 8.882, 6.262], [7.535, 3.592, 3.382], [0.985, 10.07, 3.254], [7.543, 5.589, 0.901], [4.2, 9.303, 4.084], [8.179, 4.227, 6.503], [4.568, 4.36, 2.311], [5.003, 4.778, 10.094], [8.712, 9.042, 9.734]], "O": [[8.184, 7.943, 4.365], [10.585, 2.08, 9.104], [4.357, 0.351, 3.749], [3.108, 4.775, 3.68], [4.646, 1.172, 1.222], [5.121, 0.432, 9.407], [9.45, 9.493, 8.177], [2.284, 10.059, 4.806], [4.658, 9.76, 5.866], [6.192, 5.965, 9.427], [4.679, 1.53, 7.188], [3.761, 8.858, 8.435], [2.461, 0.302, 7.818], [6.945, 9.43, 10.193], [6.964, 3.748, 5.142], [3.266, 5.532, 9.459], [9.822, 0.751, 6.567], [1.627, 1.71, 5.705], [4.928, 3.126, 9.297], [1.279, 8.85, 7.416], [0.201, 8.718, 4.299], [5.749, 7.321, 5.326], [5.367, 5.551, 3.541], [0.98, 4.757, 10.565], [3.339, 4.334, 0.863], [6.989, 3.117, 7.586], [4.392, 4.787, 6.627], [0.838, 8.914, 1.675], [6.926, 0.209, 1.955], [5.57, 8.662, 3.014], [5.958, 2.842, 2.605], [7.126, 7.36, 1.471], [0.114, 7.382, 10.523], [10.386, 2.469, 1.237], [8.703, 2.271, 3.212], [2.868, 6.726, 6.556], [2.435, 1.636, 10.638], [2.573, 6.879, 0.823], [7.564, 10.159, 6.318], [4.605, 8.966, 0.295], [0.337, 5.628, 7.894], [0.233, 3.347, 3.656], [2.191, 3.101, 8.188], [1.771, 9.689, 9.928], [3.115, 7.736, 4.158], [8.52, 7.172, 9.233], [8.823, 4.841, 10.655], [2.724, 10.313, 2.088], [6.954, 2.231, 0.216], [7.696, 5.852, 7.188], [3.97, 2.553, 4.995], [0.425, 6.603, 5.536], [1.42, 4.372, 5.962], [5.798, 4.902, 0.913], [6.365, 8.135, 7.989], [0.01, 0.703, 3.166], [9.972, 3.675, 6.852], [10.06, 6.884, 2.16], [2.614, 2.111, 2.677], [8.025, 0.675, 8.591], [7.897, 5.285, 2.77], [9.212, 9.059, 0.674], [9.412, 5.259, 5.218]], "Si": [[8.711, 10.682, 7.347], [2.451, 5.458, 0.112], [3.576, 0.873, 2.396], [10.408, 8.051, 1.087], [10.27, 2.165, 2.838], [7.14, 6.725, 8.397], [10.763, 5.107, 6.235], [6.211, 1.591, 1.501], [2.314, 9.558, 8.41]], "Sn": [[2.622, 8.862, 0.645], [0.788, 2.651, 10.637], [0.341, 2.014, 7.232], [6.423, 9.252, 1.28], [4.07, 6.125, 5.0], [6.615, 1.841, 9.153], [5.421, 3.129, 6.258], [10.112, 5.87, 9.622], [9.869, 7.028, 4.12], [1.679, 8.205, 5.626], [6.736, 6.983, 3.48], [3.447, 0.652, 5.783], [3.518, 1.671, 8.995], [2.073, 3.182, 4.302], [2.547, 5.02, 7.607]]}}, "run_times": ["melt and quench on the learned potential PET-MAD-S 1.6 (with VASP's single points, to correct its pressure), 6 runs (97 to 100 atoms): 1,839 to 3,565 s each on 16 vCPUs (AMD EPYC, Intel Xeon).", "r²SCAN+rVV10 relaxation in VASP, 6 runs (97 to 100 atoms): 469 to 2,550 s each on 16 vCPUs (AMD EPYC, Intel Xeon).", "r²SCAN response to a field in VASP, 4 runs (97 to 100 atoms): 950 to 2,567 s each on 16 vCPUs (AMD EPYC, Intel Xeon).", "r²SCAN+rVV10 force constants in VASP, 4 runs (97 to 100 atoms): 1,359 to 1,531 s each on 16 vCPUs (AMD EPYC).", "r²SCAN+rVV10 elastic constants in VASP, 6 runs (97 to 100 atoms): 1,904 to 2,618 s each on 16 vCPUs (AMD EPYC, Intel Xeon).", "HSE06 levels in VASP, 4 runs (97 to 100 atoms): 180 to 293 s each on 16 vCPUs (AMD EPYC, Intel Xeon).", "r²SCAN optical spectrum in VASP, 4 runs (97 to 100 atoms): 941 to 1,795 s each on 16 vCPUs (AMD EPYC, Intel Xeon)."]}